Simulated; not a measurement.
{"formula": "Cs2Ac2HfSe6", "space_group": "C2/m", "property": "electric field gradients and quadrupole couplings", "method": {"name": "r²SCAN+rVV10", "program": "dft", "known_error": "In our tests on 74 crystals, 83 quadrupole couplings of various elements lay typically 10% from the measured ones, and within 25% four times in five, though small ones can be far off."}, "notes": ["The gradients are for atoms at rest. Vzz is the tensor's principal value of largest size. A coupling is the size of eQVzz/h, for the isotope's tabulated quadrupole moment Q (Stone, IAEA, INDC(NDS)-0833, 2021). A site's number counts its element's sites in the structure's order.", "Spin–orbit coupling is left out, which can move the gradients at and beside Hf. In our tests it moved some heavy elements' by next to nothing, and Bi's in Bi₂Se₃ by over half.", "We haven't compared a gradient at Ac with measurement, so the known error doesn't cover it.", "The remaining notes are on the crystal's structure and ground state.", "The gap in r²SCAN+rVV10 is typically 20 to 30% too narrow, by our tests.", "With spin–orbit coupling a gap in r²SCAN+rVV10 is usually too narrow, so it needn't be nearer the real one than the gap without."], "caution": "Some of these results are doubtful; see the notes after them.", "structure": {"cell": {"a": 7.583, "b": 12.907, "c": 8.809, "beta": 107.34}, "sites": [["Cs", "4g", 0, 0.1748, 0], ["Ac", "4h", 0, 0.334, 0.5], ["Hf", "2c", 0, 0, 0.5], ["Se", "4i", 0.2261, 0, 0.3131], ["Se", "8j", 0.214, 0.1478, 0.6878]], "relaxed_in": "r²SCAN+rVV10", "starting_structure": "a calculated one from the Alexandria database"}, "values": {"sites": {"Cs": {"Vzz_1e21_V_per_m2": -9.21, "asymmetry": 0.31, "Vzz_axis": "at 46° to its shortest bond (to Se)", "isotope": "133Cs", "quadrupole_coupling_size_MHz": 0.764, "highest_NQR_line_MHz": 0.162}, "Ac": {"Vzz_1e21_V_per_m2": 13.9, "asymmetry": 0.08}, "Hf": {"Vzz_1e21_V_per_m2": -2.28, "asymmetry": 0.97, "isotope": "177Hf", "quadrupole_coupling_size_MHz": 186, "highest_NQR_line_MHz": 35.8}, "Se1": {"Vzz_1e21_V_per_m2": 5.17, "asymmetry": 0.15}, "Se2": {"Vzz_1e21_V_per_m2": 5.97, "asymmetry": 0.11}}}, "ground_state": {"method": "r²SCAN+rVV10", "program": "dft", "energy_above_hull_meV_per_atom": 65, "magnetic_order": "none"}, "notes_on_the_results": {"notes": ["Where the asymmetry is near 1, Vzz's sign and axis say little."]}, "run_times": {"this_property": ["r²SCAN+rVV10 single point with electric field gradients (11 atoms, 100 k-points): 15 s on 16 vCPUs (AMD EPYC)."]}}